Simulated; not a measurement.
{"formula": "BaBi2Ga2O7", "space_group": "C2", "property": "Pockels effect", "method": {"name": "r²SCAN perturbation theory for χ⁽²⁾, the Raman tensors, the Born charges and the vibrations at Γ, in a clamped cell at 0 K and at low optical frequency", "program": "The DFT code, with our own scripts for combining those by Veithen, Gonze and Ghosez's formula", "known_error": "In our tests on ten bulk crystals with gaps over 1.5 eV in r²SCAN, a main entry was typically 16% from the measured one and 0.6 to 1.3 times it, but three or four times off against films of AlN and GaN, and other entries were rougher."}, "notes": ["r is in Voigt's notation, with x along a, y along b and z normal to both. Symmetry gives the entries that aren't listed, and all change sign in the inverted crystal.", "Each largest value is over all polarisations of the light and directions of the field. The field's sense, which isn't given, is the one that makes r positive, and its parts' signs follow that.", "A field E changes the refractive index n by −n³rE/2.", "The electrons' and the ions' parts are given for the six largest entries only.", "Where a cation has a lone pair, as Pb, Bi and Sn can, r²SCAN can greatly overstate the polar distortion, as it did in PbTiO₃ and Sn₂P₂S₆.", "The tests that give the known error had no compound of Bi.", "The values leave out spin–orbit coupling.", "The remaining notes are on the crystal's structure and ground state.", "With spin–orbit coupling a gap in r²SCAN is usually too narrow, so it needn't be nearer the real one than the gap without."], "values": {"largest_r_pm_per_V": 3.51, "largest_n3r_pm_per_V": 26.7, "largest_n3r_over_the_permittivity_along_the_field_pm_per_V": 2.53, "of_the_largest_r": {"light_polarised": "at θ = 71° from z and φ = 83° from x", "field": "at θ = 73° from z and φ = 76° from x", "electrons_part_pm_per_V": 1.11, "ions_part_pm_per_V": 2.39, "clamped_permittivity_along_the_field": 10.7, "vibrations_that_give_most": [{"frequency_cm-1": 77, "part_pm_per_V": 1.1, "kinetic_energy": "81% on Bi and 16% on O"}, {"frequency_cm-1": 357, "part_pm_per_V": 0.84, "kinetic_energy": "67% on O and 33% on Ga"}, {"frequency_cm-1": 124, "part_pm_per_V": 0.58, "kinetic_energy": "53% on O, 21% on Bi and 18% on Ga"}]}, "of_the_largest_n3r": {"light_polarised": "along b", "field": "along b", "refractive_index": 1.971, "r_pm_per_V": 3.48, "electrons_part_pm_per_V": 1.22, "ions_part_pm_per_V": 2.26, "vibrations_that_give_most": [{"frequency_cm-1": 77, "part_pm_per_V": 1.25, "kinetic_energy": "81% on Bi and 16% on O"}, {"frequency_cm-1": 357, "part_pm_per_V": 0.9, "kinetic_energy": "67% on O and 33% on Ga"}]}, "of_the_largest_n3r_over_the_permittivity": {"light_polarised": "at θ = 76° from z and φ = 81° from x", "field": "at θ = 63° from z and φ = 90° from x", "refractive_index": 1.962, "r_pm_per_V": 3.36, "electrons_part_pm_per_V": 1.13, "ions_part_pm_per_V": 2.24, "clamped_permittivity_along_the_field": 10.0, "vibrations_that_give_most": [{"frequency_cm-1": 77, "part_pm_per_V": 1.09, "kinetic_energy": "81% on Bi and 16% on O"}, {"frequency_cm-1": 357, "part_pm_per_V": 0.8, "kinetic_energy": "67% on O and 33% on Ga"}]}, "r_pm_per_V": {"r22": 3.48, "r41": 1.5, "r43": 1.4, "r52": 1.32, "r32": 1.03, "r12": -0.91, "r63": 0.78, "r61": -0.59}, "electrons_parts_pm_per_V": {"r22": 1.22, "r41": 0.28, "r43": 0.39, "r52": 0.28, "r32": 0.46, "r12": -1.16}, "ions_parts_pm_per_V": {"r22": 2.26, "r41": 1.21, "r43": 1.01, "r52": 1.04, "r32": 0.57, "r12": 0.25}, "refractive_indices_for_light_polarised": {"at θ = 3° from z and φ = 180° from x": 1.811, "along b": 1.971, "at θ = 87° from z and φ = 0° from x": 1.98}}, "structure": {"cell": {"a": 9.858, "b": 5.453, "c": 8.574, "beta": 111.51}, "sites": [["Ba", "2a", 0, 0, 0], ["Bi", "4c", 0.2115, 0.9691, 0.6447], ["Ga", "4c", 0.0586, 0.5046, 0.719], ["O", "2b", 0, 0.6159, 0.5], ["O", "4c", 0.0827, 0.1714, 0.7436], ["O", "4c", 0.0816, 0.5966, 0.198], ["O", "4c", 0.2275, 0.6848, 0.8127]], "relaxed_in": "r²SCAN", "starting_structure": "a calculated one from the Alexandria database"}, "ground_state": {"method": "r²SCAN", "program": "dft", "energy_above_hull_meV_per_atom": 41, "magnetic_order": "none"}, "notes_on_the_results": {"notes": ["The electrons' response keeps r²SCAN's own gap, which is about 3.5 eV on its k-mesh, though a mesh can miss the band edges. The cell is clamped, as above its acoustic resonances, so the part that a piezoelectric strain adds is left out.", "The remaining notes are on the crystal's structure and ground state.", "Without spin–orbit coupling, a wide gap in r²SCAN of an oxide of Bi is typically within about 10% of the measured edge of absorption."]}, "run_times": {"this_property": ["r²SCAN DFPT Raman tensors and χ⁽²⁾ with their ground state (12 atoms, 18 k-points, 48-point k-mesh for the density and further k-points of its own for the field's response): 78 s on 16 vCPUs (Intel Xeon).", "r²SCAN DFPT Γ-point phonons, permittivity and Born charges with their ground state (12 atoms, 48 k-points, further k-points of its own for the field's response): 25 s on 16 vCPUs (AMD EPYC).", "Together these used 27 vCPU-minutes."]}}